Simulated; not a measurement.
{"formula": "Ru2Si3", "space_group": "Pbcn", "property": "relaxed structure and ground state", "method": {"name": "r²SCAN", "program": "VASP 6.6.1", "in_general": "The crystal is relaxed with density functional theory in VASP, a plane-wave PAW code, using r²SCAN, a meta-GGA functional, with spin. DFT starts from a learned potential's guess (PET-MAD or PET-OMat) where that lies near the starting structure, and from the starting structure too where the guess goes far. A few collinear magnetic orders are tried wherever a moment survives, and the relaxation keeps the starting symmetry unless such an order lowers it. All this is at 0 K, for perfectly ordered crystals, without zero-point energy, spin–orbit coupling, a Hubbard U or long-range dispersion forces. VASP gives the energies, forces and stresses, and our own optimiser moves the atoms and the cell, with the stress corrected for the finite cutoff."}, "values": {"volume_Å3_per_atom": 13.72, "density_g_per_cm3": 6.93, "formation_energy_eV_per_atom": -0.618, "cohesive_energy_eV_per_atom": 5.93, "band_gap_eV": 0.67, "least_direct_gap_eV": 0.67, "magnetic_order": "none"}, "structure": {"cell": {"a": 11.082, "b": 8.946, "c": 5.537}, "sites": [["Ru", "4c", 0, 0.0399, 0.25], ["Ru", "4c", 0, 0.5762, 0.25], ["Ru", "8d", 0.2456, 0.1877, 0.2372], ["Si", "8d", 0.0739, 0.206, 0.9426], ["Si", "8d", 0.1327, 0.397, 0.3965], ["Si", "8d", 0.1793, 0.0631, 0.5869]], "relaxed_in": "r²SCAN", "starting_structure": "a calculated one from the Materials Project", "before_relaxation": {"space_group": "Pbcn", "cell": {"a": 11.091, "b": 8.951, "c": 5.543}, "sites": [["Ru", "4c", 0, 0.0399, 0.25], ["Ru", "4c", 0, 0.5762, 0.25], ["Ru", "8d", 0.2456, 0.1878, 0.2369], ["Si", "8d", 0.0741, 0.2056, 0.9418], ["Si", "8d", 0.1321, 0.3962, 0.3963], ["Si", "8d", 0.1797, 0.0628, 0.5868]]}}, "notes_on_the_results": {"notes": ["Relaxed Ru₂Si₃: space group Pbcn, 40 atoms in the primitive cell, 13.72 Å³ per atom, 6.93 g/cm³", "Neighbours: Ru1 has 8 Si at 2.37 to 2.73 Å and 4 Ru (2 at 2.86 and 2 at 3.03 Å). Ru2 has 6 Si (2 at 2.32, 2 at 2.37 and 2 at 2.46 Å) and 4 Ru (2 at 2.99 and 2 at 3.09 Å). Ru3 has 7 Si at 2.35 to 2.52 Å and 4 Ru (3 at 2.99 and 1 at 3.03 Å). Si1 has 5 Ru at 2.37 to 2.58 Å and 3 Si (1 at 2.62, 1 at 2.69 and 1 at 2.79 Å). Si2 has 4 Ru at 2.32 to 2.46 Å and 2 Si at 2.72 and 2.77 Å. Si3 has 5 Ru at 2.35 to 2.73 Å and 4 Si at 2.62 to 2.79 Å.", "Formation energy: −0.618 eV per atom, from hcp Ru (space group P6_3/mmc) and Si (space group Fd-3m).", "Cohesive energy: 5.93 eV per atom, from free atoms. The elements' own are Ru 6.29, Si 4.67. These all leave out spin–orbit coupling, which usually lowers a free atom's energy more than a bound one's, and so would probably lower the crystal's cohesive energy by up to about 0.09 eV per atom.", "Magnetism: no moments survive from a start with parallel spins.", "Band gap (r²SCAN): 0.67 eV, direct, at Γ."]}, "run_times": {"this_calculation": ["The learned potential PET-MAD, first guess at the structure, which DFT may not use (40 atoms): 13 s on 4 vCPUs (AMD EPYC).", "VASP, r²SCAN single point (40 atoms, 8 k-points, spin-polarised, light settings): 21 min on 4 vCPUs (Intel Xeon).", "VASP, r²SCAN single point, 2 runs (40 atoms): 11 min (54 k-points) and 16 min (64 k-points) on 16 vCPUs (Intel Xeon).", "The learned potential PET-OMat, finite-difference Hessian to precondition DFT's relaxation (40 atoms): 16 s on 4 vCPUs (AMD EPYC).", "VASP, r²SCAN relaxation (40 atoms, 24 k-points, 3 steps): 24 min on 16 vCPUs (AMD EPYC).", "VASP, r²SCAN single point with band energies (40 atoms, 54 k-points, bands at 73 k-points): 39 min on 16 vCPUs (Intel Xeon).", "Together these used 26 vCPU-hours."]}}